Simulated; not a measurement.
{"film": "amorphous In–Ga–Zn oxide (In:Ga:Zn = 1:3:2)", "defect": "an oxygen vacancy", "method": "Plane-wave PAW DFT in VASP 6.6.1, with the potentials In_d, Ga_d_GW, Zn, O and H, at 450 eV, in a periodic amorphous cell of about 72 metal atoms, made self-consistent at the one k-point (¼, ¼, ¼). Each run begins with a rough one in PBEsol, which in a charged cell gives a BRMIX warning, as it starts from neutral atoms. Every run is a single point at a structure that r²SCAN relaxed in our DFT code, in a cell that a learned potential had quenched. A defect's structure is a minimum from a search about one site. It needn't be the lowest there, nor its charge the stable one. The cell has one defect for about 100 O, and a uniform background cancels any charge. Its O are matched to the perfect film's by the least movement, which also names any vacant site, and a distance from the defect is from the nearest of that site and its H. The O K edge is the absorption of X-rays by one O's 1s electron, in the dipole approximation, as the mean of three polarisations. The cell is made self-consistent, without spin, with a whole 1s electron or half of one taken from that O and from the cell, in the meta-GGA r²SCAN or LAK. With that density held, the empty levels are found at four special k-points. A line's energy is its level, plus the cost in total energy of the whole hole in the same functional, plus one constant for each method, which puts crystalline ZnO's highest peak at 537.6 eV, the median of seven published spectra, which span 1.1 eV. Lines are Gaussians, 1 eV wide at half height, and there are no vibrations or excitations of a second electron. Everything is for 528 to 548 eV. The edge is where the cross-section first reaches 0.25 Mb, the mean energy is weighted by it, and a peak is a maximum that stands out by 3% of the highest. An initial-state shift is the depth of r²SCAN's 1s level with no hole, less the mean in the perfect cell. For that, the levels of the half of the atoms that lie furthest from the defect are aligned with the perfect cell's. The O is the hydroxyl's, or at a vacancy the one within 4 Å whose level the vacancy changes most, up or down. It's compared with the O at the same site of the perfect film. A film's spectrum would be the mean over all its O. The initial-state shifts aren't corrected for the charged defect's periodic images or background. In, Ga and Zn count as bonded to O within 2.65, 2.35 and 2.5 Å, and to H within 2.45, 2.2 and 2.25, and H to O within 1.3.", "film's_making": "The film is modelled by 8 cubic, periodic and stoichiometric cells of 168 atoms, with no surface and no hydrogen of their own. A learned potential cooled each from a melt, at 10 K/ps from 1,900 to 700 K, at no pressure. r²SCAN relaxed the cells to zero pressure, though a cube keeps a shear stress of about 1 GPa, and aged them: it put a vacancy (neutral, and +2) or a proton at each O, or a hydride beside each metal atom, relaxed, undid that and relaxed again, and kept any form that was over 0.04 eV lower with no O–O or metal–metal bond. A wider search can still find lower ones. A sputtered or ALD film isn't made so, and its structure may differ.", "known_errors": "At three sites in r²SCAN with a whole hole, a 3×3×3 mesh in place of the four k-points changed the cross-section by 1% on average, and moved the edge and peaks by at most 0.1 eV, though a faint peak can come or go. No larger cell was tried, and no second code has repeated a spectrum.", "lab_check": "Six measured peaks of crystalline β-Ga₂O₃, In₂O₃ and Mg(OH)₂ were compared with our nearest ones. On the scale that we had fixed beforehand, from the highest peaks of ZnO and MgO, r²SCAN's with a whole hole were 1.0 eV off on average, or 30% of the peaks' spacing, which misses our bar of 15%. That matched different peaks of MgO, so after seeing the spectra we set the scale here on ZnO alone. On it the miss is 0.5 eV (15%) with a whole hole in either functional, which is no fresh test. Half a hole does as well on the oxides, but gives no separate first peak in the hydroxide. The heights weren't checked, and we found no measured spectrum of a film like these or of a defect.", "series": "O K edges: oxygen vacancies in amorphous In–Ga–Zn oxide (In:Ga:Zn = 1:3:2)", "cell": {"name": "cell 7, site 80", "atoms_with_no_defect": "In12 Ga36 Zn24 O96", "side_Å": 12.93, "film's_density_g/cm³": 5.48}, "charge": "+2", "metals_about_the_vacant_site_in_the_perfect_film": "In2Ga", "atoms_within_4_Å_of_the_defect_or_described_below,_by_their_numbers_in_this_cell,_xyz_in_Å": "the vacant site: 0.00 0.00 0.00; In 8: 0.23 -1.86 -1.12; O 136: -1.80 -1.07 1.66; O 104: 0.74 -2.46 0.89; Ga 16: -0.16 -1.58 2.28; O 123: -0.35 -0.48 -2.77; In 6: -0.36 2.89 -0.61; O 142: 1.29 2.11 -1.67; O 78: 2.14 -1.21 -1.85; O 85: -1.59 2.40 1.09; Zn 59: 1.33 0.58 -2.85; O 99: -1.71 1.94 -1.93; O 114: 0.75 -0.32 3.16; Ga 35: -2.04 0.31 -2.62; O 132: 3.11 0.99 0.79; O 105: 1.13 3.18 1.03; Zn 60: 3.47 -0.19 -0.81; O 98: -1.34 -3.15 -1.24; O 152: -3.08 -0.89 -1.74; Zn 54: -0.19 2.65 2.55; In 9: -2.87 0.55 2.70", "O": "atom 104", "is": "the most changed O within 4 Å", "neighbours_(and_how_many_O_each_metal_has)": "Ga at 1.87 Å (4 O), Ga at 1.88 Å (4 O), In at 2.16 Å (5 O)", "from_the_defect_Å": 2.72, "in_the_perfect_film": "Ga at 1.83 Å (4 O), Ga at 1.90 Å (4 O), In at 2.26 Å (6 O)", "moved_from_there_Å": 0.06, "initial-state_shift_in_r²SCAN_eV": 0.78, "of_which_the_change_from_the_perfect_film_eV": 0.78, "absorption_in_the_perfect_film": {"cross-section_in_Mb_at_every_0.5_eV_from_528_eV": {"r²SCAN, whole hole": "0.00 0.00 0.00 0.00 0.00 0.00 0.01 0.05 0.14 0.31 0.58 0.94 1.17 1.17 1.05 0.95 0.90 0.79 0.71 0.68 0.61 0.59 0.66 0.61 0.51 0.46 0.43 0.44 0.45 0.42 0.39 0.35 0.34 0.34 0.33 0.33 0.33 0.35 0.36 0.32 0.30", "r²SCAN, half a hole": "0.00 0.00 0.00 0.00 0.00 0.01 0.03 0.08 0.16 0.25 0.42 0.68 0.97 1.13 1.10 1.10 1.11 1.01 0.97 0.86 0.73 0.78 0.86 0.79 0.69 0.61 0.59 0.61 0.59 0.54 0.47 0.44 0.43 0.40 0.38 0.37 0.39 0.42 0.38 0.34 0.33", "LAK, whole hole": "0.00 0.00 0.00 0.00 0.00 0.00 0.02 0.06 0.16 0.34 0.63 0.98 1.19 1.18 1.05 0.91 0.86 0.76 0.67 0.63 0.55 0.52 0.60 0.57 0.48 0.46 0.44 0.44 0.45 0.43 0.39 0.34 0.34 0.34 0.33 0.32 0.33 0.35 0.34 0.30 0.28"}, "peaks_in_eV_(and_Mb)": {"r²SCAN, whole hole": "534.2 (1.19), 539.1 (0.66)", "r²SCAN, half a hole": "534.6 (1.14), 535.8 (1.13), 539.0 (0.86), 546.4 (0.42)", "LAK, whole hole": "534.2 (1.20), 539.1 (0.61)"}, "edge_eV": {"r²SCAN, whole hole": 532.34, "r²SCAN, half a hole": 532.49, "LAK, whole hole": 532.28}, "mean_energy_eV": {"r²SCAN, whole hole": 538.47, "r²SCAN, half a hole": 538.83, "LAK, whole hole": 538.4}}, "absorption_with_the_defect": {"cross-section_in_Mb_at_every_0.5_eV_from_528_eV": {"r²SCAN, whole hole": "0.00 0.00 0.00 0.00 0.00 0.00 0.03 0.12 0.22 0.44 0.58 0.67 0.76 0.95 1.20 1.23 1.02 0.84 0.78 0.78 0.82 0.75 0.55 0.45 0.49 0.50 0.46 0.43 0.43 0.42 0.41 0.39 0.35 0.30 0.27 0.27 0.26 0.24 0.25 0.28 0.30", "r²SCAN, half a hole": "0.00 0.00 0.00 0.00 0.00 0.01 0.06 0.18 0.32 0.39 0.41 0.47 0.60 0.80 1.06 1.29 1.24 1.07 0.98 1.06 1.13 0.97 0.75 0.67 0.66 0.64 0.61 0.58 0.57 0.56 0.54 0.49 0.41 0.36 0.34 0.31 0.27 0.27 0.29 0.32 0.34", "LAK, whole hole": "0.00 0.00 0.00 0.00 0.00 0.01 0.07 0.14 0.25 0.47 0.57 0.64 0.74 0.97 1.18 1.20 1.00 0.84 0.77 0.78 0.79 0.69 0.48 0.40 0.44 0.47 0.45 0.43 0.42 0.41 0.39 0.37 0.34 0.29 0.27 0.27 0.25 0.24 0.25 0.28 0.30"}, "peaks_in_eV_(and_Mb)": {"r²SCAN, whole hole": "535.3 (1.26), 538.0 (0.82), 540.3 (0.50)", "r²SCAN, half a hole": "535.6 (1.30), 537.9 (1.14)", "LAK, whole hole": "535.3 (1.22), 540.5 (0.47)"}, "edge_eV": {"r²SCAN, whole hole": 532.08, "r²SCAN, half a hole": 531.74, "LAK, whole hole": 531.99}, "mean_energy_eV": {"r²SCAN, whole hole": 538.27, "r²SCAN, half a hole": 538.65, "LAK, whole hole": 538.21}}, "change_from_the_perfect_film_eV": {"edge": {"r²SCAN, whole hole": -0.27, "r²SCAN, half a hole": -0.75, "LAK, whole hole": -0.29}, "mean energy": {"r²SCAN, whole hole": -0.2, "r²SCAN, half a hole": -0.18, "LAK, whole hole": -0.19}}, "run_times": ["r²SCAN ground state, with core levels and field gradients, in VASP, 2 runs (167 to 168 atoms): 747 to 778 s each on 16 vCPUs (AMD EPYC, Intel Xeon).", "r²SCAN single point with a core hole, and its absorption at that density, in VASP, 2 runs (167 to 168 atoms): 1,911 to 3,232 s each on 16 vCPUs (AMD EPYC).", "r²SCAN single point with half a core hole, and its absorption at that density, in VASP, 2 runs (167 to 168 atoms): 1,503 to 1,932 s each on 16 vCPUs (AMD EPYC, Intel Xeon).", "LAK single point with a core hole, and its absorption at that density, in VASP, 2 runs (167 to 168 atoms): 1,935 to 3,184 s each on 16 vCPUs (Intel Xeon).", "LAK ground state, with core levels and field gradients, in VASP, 2 runs (167 to 168 atoms): 734 to 828 s each on 16 vCPUs (AMD EPYC)."]}